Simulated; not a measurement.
{"material": "Nb(110) on Nb₂O₅(111) (B-type pentoxide structure)", "family": "metal films on ceramics with which they would react", "design": {"metal": "Nb(110)", "substrate": "Nb2O5(111)"}, "interface": "Nb(110) on Nb₂O₅(111) (B-type pentoxide structure)", "metal_structure": "bcc", "model": "A clean film on a clean face, at 0 K. It is strained to a common cell with at least six of its atoms to a layer, and never to a smaller one or a multiple of that, even where the two lattices match, so it usually meets the face at many different sites. The work of adhesion is the work to part them, or twice the metal's surface energy if that is less. The contact angle follows from it by the Young–Dupré equation.", "method": "r²SCAN+rVV10 with PAW at 450 eV, in the DFT code. The learned potential PET-MAD searched for the face's reconstruction and the film's placing, and DFT relaxed the lowest that it found, with the ceramic's lower half held and the film's outer layers rigid. There is no dipole correction. Each material's crystal and surface energy, and an insulator's band edges, were calculated once beforehand, and aren't among this design's timed runs.", "check_against_measurements": {"summary": "This method failed its check. On 45 pairs that would react, changes in the work of adhesion were 1.3 J/m² from those of liquid drops, mostly read at second hand, where 0.45 was allowed and predicting none gives 0.94. Under half of the large changes had the right sign. The drops' works were divided by 0.78, for temperature. A real drop lies on the products of its reaction, while this film lies on the unreacted crystal. The angle was not scored, and the height and any barrier are unchecked.", "properties": {}}, "warnings": ["A barrier below about 1 eV may be no barrier at all, since r²SCAN's Fermi level stops near its own conduction edge, which lies up to 0.8 eV below HSE06's.", "There is no Hubbard U, and no spin unless the metal is a magnet, so electrons that pass to the oxide's cations are poorly described."], "work_of_adhesion_J_per_m2": 2.58, "work_to_part_J_per_m2": 2.58, "work_to_part_before_sides_relax_J_per_m2": 5.75, "work_to_part_by_PET_MAD_J_per_m2": 2.18, "given_back_as_sides_relax_J_per_m2": {"film": 0.17, "ceramic": 3.0}, "contact_angle_degrees": 88, "metal_surface_energy_J_per_m2": 2.48, "ceramic_surface_energy_mean_of_both_faces_J_per_m2": 0.99, "first_layer_above_highest_ceramic_atom_angstrom": 1.17, "first_layer_to_nearest_ceramic_atom": {"Nb–O": {"least_angstrom": 2.08, "mean_angstrom": 2.15, "film_atoms": 13, "film_atoms_near_the_least": 13, "near_means_within_angstrom": 0.35}, "Nb–Nb": {"least_angstrom": 2.78, "mean_angstrom": 3.09, "film_atoms": 13, "film_atoms_near_the_least": 9, "near_means_within_angstrom": 0.35}}, "in_the_top_angstrom_of_a_cell_of_the_bare_face": "5 O and 2 Nb", "area_angstrom2": 100.8, "film_principal_strains": [0.0432, -0.0324], "angle_as_laid_between_film_shortest_in_plane_bond_and_face_shortest_repeat_degrees": 37.8, "k_mesh": [4, 2, 1], "electron_barrier_with_HSE06_edges_eV": 0.32, "ceramic_HSE06_gap_on_its_mesh_eV": 4.18, "barrier_range_over_the_middle_atoms_eV": 1.22, "barrier_definition": "The bulk's HSE06 conduction edge, lined up on the electrostatic potential at the slab's middle atoms, less the slab's r²SCAN+rVV10 Fermi level. The range is the span of those atoms' line-ups. That span is between single sites of a thin, relaxed slab, and isn't the mean's error. In 173 test designs the innermost atoms alone moved the mean by at most about 0.25 eV.", "bulk_HSE06_and_r2SCAN_edges_seconds_on_16_CPUs": 34, "crystals": ["Nb₂O₅ is indexed in C2/c, with a = 12.775 Å, b = 4.868 Å, c = 5.549 Å, β = 105.1°, as DFT relaxed it. It started from the Crystallography Open Database's entry 1528678, which PET-MAD relaxed first."], "structure_relaxed_by_PET_MAD": {"cell_angstrom": [[-0.386, 7.371, 0.0], [-13.671, 0.0, 0.0], [0.0, 0.0, 28.714]], "elements": ["O", "O", "O", "O", "O", "O", "O", "O", "Nb", "Nb", "Nb", "Nb", "O", "O", "O", "O", "Nb", "Nb", "Nb", "Nb", "O", "O", "O", "O", "O", "O", "O", "O", "O", "O", "O", "O", "O", "O", "O", "O", "Nb", "Nb", "Nb", "Nb", "O", "O", "O", "O", "Nb", "Nb", "Nb", "Nb", "O", "O", "O", "O", "O", "O", "O", "O", "O", "O", "O", "O", "O", "O", "O", "O", "Nb", "Nb", "Nb", "Nb", "O", "O", "O", "O", "Nb", "Nb", "Nb", "Nb", "O", "O", "O", "O", "O", "O", "O", "O", "Nb", "Nb", "Nb", "Nb", "Nb", "Nb", "Nb", "Nb", "Nb", "Nb", "Nb", "Nb", "Nb", "Nb", "Nb", "Nb", "Nb", "Nb", "Nb", "Nb", "Nb", "Nb", "Nb", "Nb", "Nb", "Nb", "Nb", "Nb", "Nb", "Nb", "Nb", "Nb", "Nb", "Nb", "Nb", "Nb", "Nb", "Nb", "Nb", "Nb", "Nb", "Nb", "Nb", "Nb", "Nb", "Nb", "Nb", "Nb", "Nb", "Nb", "Nb", "Nb"], "positions_angstrom": [[-4.258, 1.034, 5.5], [-11.094, 1.034, 5.5], [-13.674, 7.089, 5.932], [-6.838, 7.089, 5.932], [-6.268, 2.934, 6.226], [-13.104, 2.934, 6.226], [-2.388, 2.813, 6.386], [-9.224, 2.813, 6.386], [-4.377, 2.632, 6.434], [-11.212, 2.632, 6.434], [-4.729, 6.618, 6.453], [-11.564, 6.618, 6.453], [-4.43, 4.895, 5.97], [-11.265, 4.895, 5.97], [-1.076, 5.018, 7.196], [-7.912, 5.018, 7.196], [-0.902, 3.211, 7.415], [-7.738, 3.211, 7.415], [-1.027, 6.946, 7.417], [-7.863, 6.946, 7.417], [-2.923, 7.046, 7.075], [-9.759, 7.046, 7.075], [-5.725, 6.429, 7.998], [-12.56, 6.429, 7.998], [-4.505, 2.026, 8.12], [-11.34, 2.026, 8.12], [-0.257, 1.318, 8.31], [-7.093, 1.318, 8.31], [-6.296, 3.811, 9.027], [-13.131, 3.811, 9.027], [-2.051, 3.158, 9.089], [-8.887, 3.158, 9.089], [-1.093, 6.174, 9.51], [-7.928, 6.174, 9.51], [-3.977, 5.498, 9.834], [-10.812, 5.498, 9.834], [-5.89, 5.501, 9.843], [-12.725, 5.501, 9.843], [-5.727, 1.869, 9.9], [-12.562, 1.869, 9.9], [-5.386, 0.139, 10.266], [-12.221, 0.139, 10.266], [-2.51, 0.739, 10.394], [-9.345, 0.739, 10.394], [-2.563, 6.358, 10.765], [-9.402, 6.334, 10.769], [-2.416, 2.66, 10.774], [-9.268, 2.66, 10.762], [-4.306, 2.694, 10.899], [-11.19, 2.747, 10.902], [-0.319, 2.204, 11.198], [-7.224, 2.108, 11.162], [-5.928, 4.995, 11.769], [-13.136, 5.012, 11.664], [-2.223, 4.492, 11.785], [-8.682, 4.42, 11.625], [-1.15, 6.914, 12.41], [-8.093, 6.801, 12.421], [-3.756, 6.718, 12.476], [-10.579, 6.204, 12.318], [-2.218, 1.938, 12.772], [-9.263, 2.1, 12.799], [-5.6, 1.085, 12.916], [-12.065, 0.837, 13.199], [-0.295, 1.299, 13.039], [-7.469, 1.235, 13.079], [-0.732, 4.916, 13.114], [-7.441, 4.869, 13.094], [-0.119, 3.274, 13.985], [-7.151, 3.187, 14.062], [-4.316, 3.188, 13.854], [-11.072, 4.365, 14.314], [-3.849, 1.204, 13.538], [-10.872, 2.439, 13.975], [-4.277, 5.102, 13.528], [-11.495, 6.478, 13.894], [-6.004, 5.854, 14.231], [-13.348, 5.876, 14.582], [-2.387, 5.109, 14.422], [-8.514, 5.199, 14.844], [-0.726, 0.972, 14.954], [-7.194, 0.517, 14.94], [-3.9, 7.309, 15.018], [-10.21, 7.762, 14.604], [-7.955, 9.587, 16.112], [-8.941, 6.778, 16.144], [-9.742, 3.857, 16.085], [-11.19, 8.355, 16.395], [-12.015, 5.22, 16.298], [-13.077, 2.326, 16.113], [-14.082, 6.928, 16.367], [-15.081, 4.093, 16.094], [-16.446, 8.664, 16.269], [-17.165, 5.697, 16.241], [-18.146, 3.01, 15.926], [-19.478, 7.592, 16.028], [-6.696, 4.824, 16.001], [-6.065, 2.538, 18.452], [-7.338, 7.092, 18.473], [-8.24, 4.284, 18.518], [-9.518, 8.845, 18.528], [-10.425, 5.937, 18.538], [-11.353, 3.093, 18.548], [-12.662, 7.558, 18.628], [-13.572, 4.688, 18.549], [-14.837, 9.275, 18.549], [-15.757, 6.412, 18.553], [-16.654, 3.563, 18.49], [-17.982, 8.135, 18.542], [-18.866, 5.308, 18.487], [-8.01, 9.303, 20.884], [-8.913, 6.468, 20.884], [-9.816, 3.633, 20.884], [-11.105, 8.169, 20.884], [-12.008, 5.334, 20.884], [-12.911, 2.499, 20.884], [-14.2, 7.035, 20.884], [-15.104, 4.2, 20.884], [-16.393, 8.736, 20.884], [-17.296, 5.901, 20.884], [-18.199, 3.066, 20.884], [-19.488, 7.602, 20.884], [-6.72, 4.767, 20.884], [-6.076, 2.499, 23.214], [-7.365, 7.035, 23.214], [-8.268, 4.2, 23.214], [-9.557, 8.736, 23.214], [-10.46, 5.901, 23.214], [-11.364, 3.066, 23.214], [-12.653, 7.602, 23.214], [-13.556, 4.767, 23.214], [-14.845, 9.303, 23.214], [-15.748, 6.468, 23.214], [-16.651, 3.633, 23.214], [-17.94, 8.169, 23.214], [-18.844, 5.334, 23.214]]}, "structure_relaxed_by_DFT": {"cell_angstrom": [[-0.386, 7.371, 0.0], [-13.671, 0.0, 0.0], [0.0, 0.0, 28.714]], "elements": ["O", "O", "O", "O", "O", "O", "O", "O", "Nb", "Nb", "Nb", "Nb", "O", "O", "O", "O", "Nb", "Nb", "Nb", "Nb", "O", "O", "O", "O", "O", "O", "O", "O", "O", "O", "O", "O", "O", "O", "O", "O", "Nb", "Nb", "Nb", "Nb", "O", "O", "O", "O", "Nb", "Nb", "Nb", "Nb", "O", "O", "O", "O", "O", "O", "O", "O", "O", "O", "O", "O", "O", "O", "O", "O", "Nb", "Nb", "Nb", "Nb", "O", "O", "O", "O", "Nb", "Nb", "Nb", "Nb", "O", "O", "O", "O", "O", "O", "O", "O", "Nb", "Nb", "Nb", "Nb", "Nb", "Nb", "Nb", "Nb", "Nb", "Nb", "Nb", "Nb", "Nb", "Nb", "Nb", "Nb", "Nb", "Nb", "Nb", "Nb", "Nb", "Nb", "Nb", "Nb", "Nb", "Nb", "Nb", "Nb", "Nb", "Nb", "Nb", "Nb", "Nb", "Nb", "Nb", "Nb", "Nb", "Nb", "Nb", "Nb", "Nb", "Nb", "Nb", "Nb", "Nb", "Nb", "Nb", "Nb", "Nb", "Nb", "Nb", "Nb"], "positions_angstrom": [[-4.258, 1.034, 5.5], [-11.094, 1.034, 5.5], [-13.674, 7.089, 5.932], [-6.838, 7.089, 5.932], [-6.268, 2.934, 6.226], [-13.104, 2.934, 6.226], [-2.388, 2.813, 6.386], [-9.224, 2.813, 6.386], [-4.377, 2.632, 6.434], [-11.212, 2.632, 6.434], [-4.729, 6.618, 6.453], [-11.564, 6.618, 6.453], [-4.43, 4.895, 5.97], [-11.265, 4.895, 5.97], [-1.076, 5.018, 7.196], [-7.912, 5.018, 7.196], [-0.902, 3.211, 7.415], [-7.738, 3.211, 7.415], [-1.027, 6.946, 7.417], [-7.863, 6.946, 7.417], [-2.923, 7.046, 7.075], [-9.759, 7.046, 7.075], [-5.725, 6.429, 7.998], [-12.56, 6.429, 7.998], [-4.505, 2.026, 8.12], [-11.34, 2.026, 8.12], [-0.257, 1.318, 8.31], [-7.093, 1.318, 8.31], [-6.296, 3.811, 9.027], [-13.131, 3.811, 9.027], [-2.051, 3.158, 9.089], [-8.887, 3.158, 9.089], [-1.093, 6.174, 9.51], [-7.928, 6.174, 9.51], [-3.977, 5.498, 9.834], [-10.812, 5.498, 9.834], [-5.89, 5.501, 9.843], [-12.725, 5.501, 9.843], [-5.727, 1.869, 9.9], [-12.562, 1.869, 9.9], [-5.386, 0.139, 10.266], [-12.221, 0.139, 10.266], [-2.51, 0.739, 10.394], [-9.345, 0.739, 10.394], [-2.565, 6.362, 10.772], [-9.406, 6.308, 10.786], [-2.403, 2.686, 10.787], [-9.261, 2.624, 10.755], [-4.317, 2.637, 10.932], [-11.203, 2.754, 10.918], [-0.349, 2.185, 11.13], [-7.261, 2.087, 11.191], [-5.943, 4.996, 11.745], [-13.115, 5.016, 11.623], [-2.282, 4.479, 11.814], [-8.689, 4.401, 11.61], [-1.157, 6.811, 12.406], [-8.088, 6.759, 12.434], [-3.781, 6.738, 12.439], [-10.601, 6.264, 12.25], [-2.186, 1.957, 12.791], [-9.386, 2.151, 12.841], [-5.695, 1.1, 12.932], [-12.055, 0.894, 13.011], [-0.325, 1.213, 12.939], [-7.621, 1.206, 13.163], [-0.694, 4.814, 13.142], [-7.445, 4.843, 13.06], [0.425, 3.154, 13.662], [-7.117, 3.167, 14.072], [-4.308, 3.24, 13.823], [-11.009, 4.581, 14.255], [-3.942, 1.269, 13.469], [-11.156, 2.675, 13.758], [-4.189, 5.13, 13.516], [-11.515, 6.632, 13.836], [-5.952, 5.767, 14.236], [-13.338, 5.908, 14.493], [-2.318, 5.073, 14.397], [-8.429, 5.142, 14.803], [-0.663, 1.027, 14.845], [-7.072, 0.46, 14.937], [-3.823, 7.351, 14.905], [-9.902, 7.487, 14.527], [-7.893, 9.545, 16.073], [-8.773, 6.705, 16.144], [-9.69, 3.841, 16.008], [-11.063, 8.359, 16.167], [-11.932, 5.245, 16.214], [-12.988, 2.397, 16.034], [-13.974, 7.012, 16.267], [-15.09, 4.1, 16.149], [-16.375, 8.661, 16.192], [-17.112, 5.767, 16.198], [-18.073, 3.036, 15.937], [-19.366, 7.584, 16.008], [-6.64, 4.786, 16.029], [-6.004, 2.532, 18.392], [-7.251, 7.09, 18.449], [-8.176, 4.262, 18.435], [-9.479, 8.829, 18.428], [-10.364, 5.95, 18.458], [-11.288, 3.115, 18.443], [-12.55, 7.63, 18.498], [-13.48, 4.743, 18.474], [-14.75, 9.276, 18.48], [-15.665, 6.45, 18.461], [-16.558, 3.594, 18.443], [-17.889, 8.168, 18.468], [-18.775, 5.317, 18.427], [-7.932, 9.32, 20.763], [-8.835, 6.485, 20.763], [-9.738, 3.65, 20.763], [-11.027, 8.186, 20.763], [-11.93, 5.351, 20.763], [-12.833, 2.516, 20.763], [-14.122, 7.052, 20.763], [-15.026, 4.217, 20.763], [-16.315, 8.753, 20.763], [-17.218, 5.918, 20.763], [-18.121, 3.083, 20.763], [-19.41, 7.619, 20.763], [-6.643, 4.784, 20.763], [-5.998, 2.516, 23.093], [-7.287, 7.052, 23.093], [-8.19, 4.217, 23.093], [-9.48, 8.753, 23.093], [-10.383, 5.918, 23.093], [-11.286, 3.083, 23.093], [-12.575, 7.619, 23.093], [-13.478, 4.784, 23.093], [-14.767, 9.32, 23.093], [-15.67, 6.485, 23.093], [-16.573, 3.65, 23.093], [-17.862, 8.186, 23.093], [-18.766, 5.351, 23.093]]}, "notes_on_the_results": {"warnings": ["Relaxed from where they part, the two sides would give 2.96 J/m². The work to part is less, since a side lies lower when it's relaxed as it was first made.", "The ceramic itself would cleave for less than the work of adhesion, at 1.97 J/m².", "By PET-MAD's energies of known phases, these two would react, by 0.20 eV an atom. This is their contact before any new phase has grown."]}, "run_times": ["search of a film's placings with PET-MAD (136 atoms): 133 s on 16 vCPUs (Intel Xeon).", "r²SCAN+rVV10 relaxation of a slab, 6 runs (52 to 136 atoms): 87 to 1,412 s each on 16 vCPUs (AMD EPYC, Intel Xeon).", "r²SCAN+rVV10 levels of a slab (136 atoms): 74 s on 16 vCPUs (AMD EPYC)."]}